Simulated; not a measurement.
{"formula": "HfFe2", "space_group": "Fd-3m", "property": "surface energy and work function", "of": {"face": "(1 1 1)", "terminations": ["half a plane of Hf, with Fe at 0.51 Å beneath it as cut", "half a plane of Hf, with 3 Fe at 1.52 Å beneath it as cut"]}, "method": {"name": "r²SCAN on a slab", "program": "dft", "known_error": "In our r²SCAN tests on four faces of Fe and Ni, work functions were 0.25 to 1.0 eV too low, and Fe's mean surface energy matched measurement; other magnets' are untested."}, "notes": ["Those differ slightly, which adds to the error of any difference between the runs, and can by itself fail a check.", "The slab was started in the crystal's magnetic order, and no other was tried at the face.", "The surface stress is rough: in our test on one face of a metal, it went from 0.8 to 1.9 N/m with the mesh and the thickness.", "The moments are sizes, for each element's outermost atoms, however deep those lie. Each is within a sphere whose radius is about 0.4 of its atom's shortest bond, so a change in that bond at the face changes the value by that alone.", "The cut leaves half of one plane on each side, and a face that ends in a whole plane can have very different values.", "The cut breaks 42.0 Hf–Fe (2.91 Å), 14.0 Fe–Fe (2.49 Å) and 9.3 Hf–Hf (3.04 Å) bonds per nm², for the two new faces together.", "The slab's two sides differ, so its energy and stress are their means, and any pair of numbers is in the order of the terminations.", "The slab is bare and stoichiometric. A learned potential (PET-OMat) chose its cut and starting positions, from which r²SCAN relaxed it, with its middle held. A reconstruction may have been missed, and no other thickness was tried.", "The values leave out spin–orbit coupling.", "The remaining notes are on the crystal's structure and ground state.", "r²SCAN can give a metal moments that are too large, or that the real one lacks, and can choose the wrong order."], "values": {"mean_surface_energy_J_per_m2": 2.78, "work_function_eV": [3.88, 3.41], "mean_tensile_surface_stress_averaged_over_directions_N_per_m": 2.1, "outer_atoms_move_out_from_slab_middle_A": [{"Hf": -0.15}, {"Hf": -0.18}], "moment_within_spheres_of_topmost_atoms_μB": [{"Hf": 0.35, "Fe": 2.71}, {"Hf": 0.65, "Fe": {"least": 2.54, "greatest": 2.86}}], "their_moment_within_spheres_in_the_crystal_μB": [{"Hf": 0.57, "Fe": 2.46}, {"Hf": 0.57, "Fe": 2.46}]}, "structure": {"origin_choice": 2, "cell": {"a": 7.031}, "sites": [["Hf", "8a", 0.125, 0.125, 0.125], ["Fe", "16d", 0.5, 0.5, 0.5]], "relaxed_in": "r²SCAN", "starting_structure": "a calculated one from the Materials Project", "slab": {"atoms": 36, "thickness_A": 12.2, "surface_cell": {"a": 4.97, "b": 8.61, "gamma": 90.0}}}, "ground_state": {"method": "r²SCAN", "program": "dft", "energy_above_hull_meV_per_atom": 0, "magnetic_order": "ferrimagnetic"}, "notes_on_the_results": {"notes": ["Another cut of this face gives 2.63 J/m², as the mean of its two sides."]}, "run_times": {"this_property": ["The learned potential PET-OMat, first guess at the structure, which DFT may not use (6 atoms): 7 s on 4 vCPUs (Intel Xeon).", "The learned potential PET-OMat, screening and relaxations of candidate slabs, 4 runs (at most 96 atoms): from 31 s (1 face) to 1.9 min (7 faces) on 16 vCPUs, summing to 4.5 min.", "r²SCAN relaxation in a fixed cell, 6 runs (spin-polarised, cell with vacuum): from 45 s (18 atoms, 64 k-points, 4 steps) to 4.6 min (36 atoms, 40 k-points, 5 steps) on 16 vCPUs (AMD EPYC), summing to 16 min.", "r²SCAN single point, 10 runs (spin-polarised): from 59 s (18 atoms, 121 k-points, cell with vacuum) to 12 min (60 atoms, 44 k-points, cell with vacuum) on 16 vCPUs, summing to 37 min.", "r²SCAN single point, 3 runs (6 atoms, spin-polarised): from 2.1 min (2,299 k-points) to 3.7 min (2,376 k-points) on 4 vCPUs (AMD EPYC), summing to 8.0 min.", "r²SCAN relaxation in a fixed cell (60 atoms, 24 k-points, spin-polarised, cell with vacuum, 7 steps): 1.9 h on 16 vCPUs (AMD EPYC).", "Together these used 47 vCPU-hours.", "These runs were for 7 cuts of its faces together."]}}